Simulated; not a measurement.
{"material": "amorphous Si₅₉Al₄₁ oxynitride with 49% N", "family": "silicate glasses and oxynitrides", "design": {"base": "Si", "second": "Al", "second_percent": 41, "third": null, "third_percent": 0, "fourth": null, "fourth_percent": 0, "nitrogen": 49}, "nominal_atomic_percent": {"Al": 16.79, "N": 28.93, "O": 30.11, "Si": 24.16}, "method": "One cell of this glass, which learned potentials quenched from the melt and DFT then relaxed. One cell's values scatter about the glass's. Springs kept the hot anions from pairing. So fast a quench leaves more disorder than a real glass has, and the composition may really crystallise or unmix. VASP then calculated the cells in r²SCAN+rVV10 at one k-point, without spin. A cell counts as relaxed if no force is over 0.15 eV/Å. A learned potential proposes how the ions follow a strain or a field, and directions in which it slides are pinned. That can leave one cell's modulus a fifth too high. The moduli are Voigt's averages, an upper bound. Neighbours are counted within 1.32 times the cation's usual distance to its three nearest anions, and their means are over the cations. The mean bond length averages each kind of bond's median. The formation energy is from the elements' crystals and molecules, whose runs had their own cutoff and k-meshes, with no correction. The electrons' responses are plain r²SCAN's. The spectrum is of independent electrons on a finer mesh, with the empty bands raised by HSE06's shift. Tauc's line is fitted where α is 30,000 to 200,000 per cm, and no gap is given where it ends well below the cells' lowest transitions. The index is at 633 nm, from ε∞ in a finite field, with that spectrum's dispersion.", "check_against_measurements": {"summary": "Against measurements on dense films and bulk glasses of oxides and oxynitrides, this method's mean error, and its root-mean-square error in a change, were: density 1% low and 5% (45 cases); Young's modulus 18% low and 21% (29 cases); index 1% high and 3% (34 cases); dielectric constant κ 3% low and 37% (76 cases); Tauc gap 13% low and 23% (31 cases, and 1 with no value). Over amorphous materials of all sorts, they were 1% high and 2% for 50 bond lengths, and 1% high and 13% for 53 coordination numbers. No formation energy or thermal conductivity was compared.", "properties": {"density": {"bar": "met", "least_change_taken_as_resolved": "12%"}, "Young's modulus": {"bar": "missed, with an error in a change of 21% (23% among films), against a bar of 11% and 64% for predicting no change", "least_change_taken_as_resolved": "26%"}, "refractive index": {"bar": "missed, with an error in a change of 4.1% among films, against a bar of 3.5% and 19% for predicting no change", "least_change_taken_as_resolved": "7%"}, "dielectric constant κ": {"bar": "missed, with an error in a change of 37% (45% among films), against a bar of 15% and 90% for predicting no change", "least_change_taken_as_resolved": "57%"}, "Tauc gap": {"bar": "missed, with an error in a change of 23%, against a bar of 9% and 39% for predicting no change", "least_change_taken_as_resolved": "26%"}, "mean bond length": {"bar": "missed, with an error in a change of 2.7% among films, against a bar of 2% and 22% for predicting no change", "least_change_taken_as_resolved": "4%"}, "mean coordination number": {"bar": "missed, with an error in a change of 13% (15% among films), against a bar of 10% and 69% for predicting no change", "least_change_taken_as_resolved": "17%"}}}, "atoms_in_the_cell": {"Al": 17, "N": 29, "O": 30, "Si": 24}, "density_g_per_cm3": 2.795, "youngs_modulus_gpa": 149.65, "mean_coordination": 4.0, "mean_bond_length_angstrom": 1.757, "formation_energy_ev_per_atom": -2.041, "static_dielectric_constant": 7.142, "refractive_index": 1.797, "tauc_gap_ev": 4.808, "bulk_modulus_gpa": 112.553, "shear_modulus_gpa": 58.53, "electronic_dielectric_constant": 3.156, "hse06_gap_between_levels_at_gamma_ev": 4.088, "failures": [], "structure_from_the_learned_potential": {"cubic_cell_side_angstrom": 10.636, "positions_angstrom": {"Al": [[5.746, 3.41, 10.301], [0.043, 2.148, 5.738], [0.175, 5.276, 6.165], [7.94, 9.781, 1.758], [5.273, 0.277, 9.997], [4.529, 5.816, 1.119], [7.96, 2.905, 8.707], [0.263, 2.793, 2.102], [0.644, 6.48, 9.345], [6.651, 5.912, 8.441], [4.028, 10.411, 7.353], [6.4, 4.291, 2.337], [10.204, 7.915, 7.294], [8.494, 0.703, 4.011], [1.768, 8.906, 2.318], [3.726, 8.263, 4.568], [7.289, 7.049, 0.762]], "N": [[10.085, 1.226, 1.467], [4.792, 7.801, 0.304], [0.049, 5.225, 10.588], [7.121, 7.608, 9.486], [8.357, 10.075, 0.002], [8.091, 10.531, 5.559], [2.093, 5.114, 8.994], [0.325, 9.048, 1.176], [4.72, 1.398, 6.479], [8.755, 7.69, 6.216], [8.08, 9.79, 7.883], [1.327, 10.452, 3.068], [5.292, 0.082, 1.176], [9.336, 2.259, 4.506], [9.237, 4.934, 5.319], [0.232, 0.11, 9.696], [1.244, 2.728, 8.964], [9.732, 4.177, 2.466], [4.844, 6.519, 8.535], [10.175, 1.275, 7.282], [9.943, 8.157, 9.188], [6.899, 4.266, 9.099], [2.25, 0.321, 7.784], [1.809, 7.988, 9.736], [3.794, 3.832, 7.743], [4.932, 9.582, 8.772], [6.087, 2.817, 1.327], [5.213, 1.92, 9.278], [4.393, 6.55, 5.068]], "O": [[7.332, 4.049, 3.724], [3.135, 9.121, 1.27], [4.713, 8.874, 3.268], [8.898, 2.108, 9.87], [1.55, 3.248, 0.97], [0.609, 9.039, 6.512], [2.275, 7.819, 3.618], [6.347, 5.627, 1.116], [0.076, 6.219, 7.64], [4.363, 4.605, 10.378], [9.247, 9.876, 3.04], [0.463, 6.441, 2.497], [5.732, 1.721, 3.765], [3.211, 9.461, 5.903], [1.22, 2.519, 3.58], [6.741, 8.491, 1.73], [7.426, 0.651, 2.538], [1.277, 0.81, 5.415], [6.144, 8.458, 6.092], [4.342, 3.648, 4.942], [2.872, 6.426, 1.108], [0.889, 6.491, 5.218], [1.094, 3.727, 6.455], [6.837, 5.934, 6.63], [2.46, 5.129, 3.773], [7.601, 1.931, 7.362], [7.106, 6.665, 4.396], [8.845, 6.646, 1.304], [4.766, 5.016, 2.765], [3.441, 1.183, 4.111]], "Si": [[4.001, 5.073, 4.221], [3.011, 7.803, 0.256], [1.706, 10.145, 6.405], [8.373, 8.922, 9.325], [1.442, 6.378, 3.747], [4.595, 2.021, 4.859], [4.763, 2.436, 7.777], [1.173, 3.978, 10.248], [8.56, 0.646, 7.059], [5.987, 1.371, 2.158], [1.878, 1.112, 3.88], [2.034, 3.742, 7.865], [5.357, 8.005, 9.299], [8.915, 3.831, 3.957], [10.038, 5.585, 1.532], [8.234, 6.246, 5.526], [0.83, 1.089, 8.464], [0.49, 9.073, 10.123], [7.725, 9.065, 6.326], [5.016, 9.067, 1.68], [5.948, 6.912, 5.537], [3.842, 5.189, 8.896], [10.558, 10.397, 2.144], [9.504, 0.792, 10.56]]}}, "structure_relaxed_by_dft": {"cubic_cell_side_angstrom": 10.625, "positions_angstrom": {"Al": [[5.735, 3.408, 10.294], [0.05, 2.149, 5.716], [0.181, 5.267, 6.163], [7.924, 9.766, 1.752], [5.222, 0.289, 10.0], [4.525, 5.808, 1.118], [7.95, 2.896, 8.692], [0.26, 2.79, 2.101], [0.634, 6.483, 9.337], [6.643, 5.907, 8.442], [4.035, 10.4, 7.343], [6.394, 4.293, 2.34], [10.193, 7.903, 7.281], [8.47, 0.706, 3.996], [1.76, 8.889, 2.332], [3.731, 8.253, 4.576], [7.277, 7.037, 0.757]], "N": [[10.079, 1.222, 1.472], [4.786, 7.794, 0.311], [0.042, 5.225, 10.578], [7.113, 7.6, 9.477], [8.356, 10.064, 0.001], [8.073, 10.515, 5.54], [2.09, 5.108, 8.983], [0.345, 9.048, 1.174], [4.715, 1.395, 6.47], [8.743, 7.681, 6.208], [8.075, 9.777, 7.866], [1.317, 10.427, 3.095], [5.264, 0.086, 1.189], [9.318, 2.254, 4.494], [9.232, 4.923, 5.315], [0.235, 0.114, 9.685], [1.246, 2.728, 8.951], [9.712, 4.174, 2.459], [4.836, 6.523, 8.525], [10.174, 1.265, 7.259], [9.934, 8.15, 9.174], [6.881, 4.251, 9.076], [2.262, 0.324, 7.782], [1.811, 7.979, 9.719], [3.803, 3.834, 7.73], [4.922, 9.579, 8.771], [6.071, 2.821, 1.333], [5.205, 1.925, 9.27], [4.374, 6.531, 5.082]], "O": [[7.316, 4.047, 3.732], [3.129, 9.108, 1.286], [4.72, 8.85, 3.276], [8.904, 2.113, 9.851], [1.541, 3.251, 0.967], [0.617, 9.024, 6.502], [2.292, 7.798, 3.614], [6.343, 5.614, 1.106], [0.06, 6.201, 7.639], [4.356, 4.602, 10.364], [9.224, 9.861, 3.034], [0.454, 6.442, 2.501], [5.75, 1.709, 3.777], [3.217, 9.454, 5.895], [1.207, 2.514, 3.587], [6.726, 8.48, 1.719], [7.416, 0.651, 2.522], [1.307, 0.823, 5.423], [6.129, 8.448, 6.083], [4.338, 3.638, 4.933], [2.864, 6.404, 1.092], [0.903, 6.481, 5.222], [1.1, 3.719, 6.439], [6.825, 5.92, 6.629], [2.45, 5.109, 3.76], [7.6, 1.939, 7.332], [7.093, 6.655, 4.387], [8.836, 6.658, 1.301], [4.767, 5.03, 2.767], [3.449, 1.185, 4.073]], "Si": [[3.992, 5.061, 4.216], [3.004, 7.794, 0.258], [1.712, 10.137, 6.41], [8.366, 8.916, 9.313], [1.443, 6.369, 3.741], [4.596, 2.01, 4.855], [4.787, 2.446, 7.76], [1.171, 3.983, 10.228], [8.557, 0.646, 7.035], [5.977, 1.376, 2.159], [1.882, 1.109, 3.88], [2.043, 3.735, 7.851], [5.347, 8.005, 9.293], [8.9, 3.824, 3.954], [10.02, 5.582, 1.528], [8.227, 6.235, 5.517], [0.834, 1.089, 8.451], [0.496, 9.067, 10.109], [7.713, 9.054, 6.313], [5.001, 9.057, 1.684], [5.935, 6.896, 5.535], [3.837, 5.19, 8.883], [10.545, 10.381, 2.155], [9.501, 0.793, 10.551]]}}, "run_times": ["melt and quench on the learned potential PET-MAD-S 1.6 (with VASP's single points, to correct its pressure), 6 runs (98 to 100 atoms): 4,828 to 5,605 s each on 4 vCPUs (AMD EPYC).", "r²SCAN+rVV10 relaxation in VASP, 6 runs (98 to 100 atoms): 164 to 271 s each on 16 vCPUs (AMD EPYC, Intel Xeon).", "r²SCAN response to a field in VASP, 4 runs (98 to 100 atoms): 365 to 1,115 s each on 16 vCPUs (AMD EPYC, Intel Xeon).", "r²SCAN+rVV10 force constants in VASP, 4 runs (98 to 100 atoms): 310 to 391 s each on 16 vCPUs (AMD EPYC, Intel Xeon).", "r²SCAN+rVV10 elastic constants in VASP, 6 runs (98 to 100 atoms): 444 to 732 s each on 16 vCPUs (AMD EPYC, Intel Xeon).", "HSE06 levels in VASP, 4 runs (98 to 100 atoms): 71 to 93 s each on 16 vCPUs (AMD EPYC, Intel Xeon).", "r²SCAN optical spectrum in VASP, 4 runs (98 to 100 atoms): 349 to 726 s each on 16 vCPUs (AMD EPYC)."]}